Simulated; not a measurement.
{"formula": "Ag2W2O7", "space_group": "P-1", "property": "large polarons", "method": {"name": "r²SCAN, by Fröhlich's model and Feynman's solution of it, from the band masses, the Born charges and the vibrations at Γ", "program": "dft", "known_error": "In our tests on six simple semiconductors and halides, the electrons' coupling lay within 20% of the value that follows from measurements in five (listed by Devreese, arXiv:cond-mat/0004497) and was half of it in CuCl (whose measured phonon we took from memory), and holes, edges of d or f bands and compounds of Pb, Bi or Po weren't tested."}, "notes": ["Spin–orbit coupling is left out. Where an edge is made of the levels of W, other than s levels, it can change that carrier's mass severalfold, and the other values change with the mass.", "Masses are in electron masses, at the polar phonons' energy from each band edge, and α is the Fröhlich coupling. The model leaves out short-range forces, which can trap a carrier whatever its α.", "Here k is in the reciprocal vectors of the cell that is given.", "The remaining notes are on the crystal's structure and ground state.", "r²SCAN puts Cu's and Ag's filled d levels too high, so such a compound's gap is typically 0.8 to 1.5 eV too narrow, and can close."], "caution": "The crystal's structure or ground state is in some doubt; see the notes after the results.", "values": {"electron_frohlich_coupling": 3.25, "electron_polaron_binding_meV": 155, "electron_polaron_mass_m_e": null, "hole_frohlich_coupling": 3.97, "hole_polaron_binding_meV": 199, "hole_polaron_mass_m_e": null, "mean_longitudinal_polar_phonon_meV": 47}, "structure": {"cell": {"a": 6.014, "b": 7.084, "c": 7.605, "alpha": 72.55, "beta": 85.53, "gamma": 76.52}, "sites": [["Ag", "2i", 0.2212, 0.2132, 0.2452], ["Ag", "2i", 0.2237, 0.835, 0.539], ["W", "2i", 0.2321, 0.2465, 0.7239], ["W", "2i", 0.2254, 0.7906, 0.046], ["O", "2i", 0.0733, 0.7865, 0.2954], ["O", "2i", 0.1075, 0.1426, 1.0018], ["O", "2i", 0.1654, 0.5052, 0.6983], ["O", "2i", 0.2771, 0.5361, 0.0686], ["O", "2i", 0.2987, 0.9016, 0.8046], ["O", "2i", 0.3424, 0.2271, 0.5051], ["O", "2i", 0.482, 0.816, 0.1536]], "relaxed_in": "r²SCAN", "starting_structure": "a measured one from the Crystallography Open Database"}, "ground_state": {"method": "r²SCAN", "program": "dft", "energy_above_hull_meV_per_atom": 0, "magnetic_order": "none"}, "notes_on_the_results": {"notes": ["ε∞ is 5.01 and ε₀ is 14.1, and 1/ε∞ − 1/ε₀, as a mean over directions, is 0.126. The longitudinal polar modes that screen most lie between 11 and 110 meV. One mean stands for them only roughly.", "Electrons, at Γ: the conductivity mass is 1.0, and α uses ⟨√m⟩² = 1.7. Summed over the polar modes, α is 3.25, and with a mean phonon of 46 meV the length √(ħ/2mω) is 6.9 Å. The polaron is bound by 155 meV, and its mass is 3.4. With the band's anisotropy, the coupling adds to the polaron's mass, to first order, as α = 5.11 would in a round band. By direction and band, the masses run from about 0.38 to 31 or more, so one mass stands for them only roughly. Many carriers would lie further from the edge than the band was followed, so the conductivity mass and the polaron's mass are rough. The band is no ellipsoid, and by a rough estimate its warping could change the polaron's mass by over a fifth. So the polaron's mass counts as no value.", "Holes, at a point near k = (−0.4, 0.07, 0.11): the conductivity mass is 2.5, and α uses ⟨√m⟩² = 2.7. Summed over the polar modes, α is 3.97, and with a mean phonon of 47 meV the length √(ħ/2mω) is 5.5 Å. The polaron is bound by 199 meV, and its mass is 7.8. With the band's anisotropy, the coupling adds to the polaron's mass, to first order, as α = 4.95 would in a round band. By direction and band, the masses run from about 1.1 to 8.9 or more, so one mass stands for them only roughly. So heavy a carrier, with so short a length, may really be a small polaron, which this model doesn't describe. The band is no ellipsoid, and by a rough estimate its warping could change the polaron's mass by over a fifth. So the polaron's mass counts as no value.", "Each band within 0.12 eV of an edge is calculated out to 0.4 Å⁻¹ from it, and interpolated smoothly between the calculated directions. The conductivity mass is from the carriers' mean squared speed in those bands, by Boltzmann's weights. Their kT is set to two fifths of the phonons' energy, so that a parabolic band's current would be carried at that energy.", "For the coupling and the range of masses, a band is taken as a parabola in each direction, which understates α and the polaron's mass where it flattens further out. Where it doesn't reach the phonons' energy, the parabola is fitted where it comes nearest to that, and is rough. In the coupling, a split-off band counts by its Boltzmann factor at 300 K, or is left out if it's over 0.04 eV away and flat in some direction. A polaron's mass is the conductivity mass times the factor that Feynman's whole solution gives for the ellipsoid that best fits its band.", "The remaining notes are on the crystal's structure and ground state.", "The crystal's relaxation moved far from the starting structure."]}, "run_times": {"this_property": ["r²SCAN DFPT Γ-point phonons, permittivity and Born charges with their ground state (22 atoms, 60 k-points, further k-points of its own for the field's response): 10 s on one H100 GPU.", "r²SCAN single point with band energies, 3 runs (22 atoms, 36 k-points): from 19 s (bands at 189 k-points) to 63 s (bands at 583 k-points) on 16 vCPUs, summing to 1.9 min.", "r²SCAN single point with band energies (22 atoms, 36 k-points, bands at 1 k-point): 12 s on 4 vCPUs (AMD EPYC).", "Together these used 31 vCPU-minutes and 10 s of an H100."]}}